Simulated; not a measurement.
{"formula": "CaSn2S4", "space_group": "Pnma", "property": "orbital make-up of the electronic states", "method": {"name": "r²SCAN+rVV10, with Löwdin's projections of the states", "program": "our DFT code", "known_error": "In our tests on 61 crystals, our DFT code and VASP agreed within 0.05 eV on a centre and 1 point on a share nine times in ten, but another choice of orbitals often changes a share by 10 to 60% of itself, and typically moves a centre by 0.1 eV, or by 0.3 for an early metal's d and 0.7 for a metal's p."}, "notes": ["Our DFT code projects the states on free atoms' orbitals, made orthogonal by Löwdin's method, and our own script averages over energy, so counts and shares are approximate.", "A shell's centre is the mean energy of the middle 80% of its filled states, over all its element's atoms, and its marks are the means around their 10% and 90% points. Its count includes its share of the bonds, so a formally empty shell has one too.", "Energies are from the valence-band top, and states are counted down to −17 eV. A shell may have gaps between its marks, so its centre is a mean and needn't be a level. Weight in a distant band can pull a mark far out, and the centre too.", "The shares of the highest filled and the lowest empty state are means over any states that are degenerate with them. Those within 0.3 eV can differ, since a flatter band nearby can outweigh that state.", "The rest of the states lies in shells that aren't named, such as most elements' outer s, or in no orbital, as between the atoms. Most metals' empty p shells aren't projected on, so their neighbours' counts and shares take in part of that weight.", "The empty d shell of Ca is projected on for the shares, and not for the counts.", "The d shell of Ca is wide enough to take in part of the neighbours' states, so its weight in the filled states can be too high.", "These states are calculated without spin–orbit coupling, which would split Sn 5p.", "The remaining notes are on the crystal's structure and ground state.", "The gap in r²SCAN+rVV10 is typically 20 to 30% too narrow, by our tests."], "structure": {"cell": {"a": 13.993, "b": 8.152, "c": 6.644}, "sites": [["Ca", "4c", 0.2277, 0.25, 0.488], ["Sn", "4a", 0, 0, 0], ["Sn", "4c", 0.4026, 0.25, 0.9151], ["S", "4c", 0.0626, 0.25, 0.7213], ["S", "4c", 0.4027, 0.25, 0.2725], ["S", "8d", 0.1734, 0.5225, 0.247]], "relaxed_in": "r²SCAN+rVV10", "starting_structure": "a calculated one from the Open Quantum Materials Database"}, "values": {"filled_shells": {"Sn 5s": {"electrons_per_atom": 1.5, "centre_eV": -6.46, "lower_mark_eV": -12.7, "upper_mark_eV": -0.3}, "Sn 5p": {"electrons_per_atom": 1.8, "centre_eV": null, "lower_mark_eV": null, "upper_mark_eV": -2.5}, "S 3p": {"electrons_per_atom": 4.8, "centre_eV": -2.75, "lower_mark_eV": -5.3, "upper_mark_eV": -1.3}}, "shares_within_0.3_eV_of_the_valence_band_top_percent": {"S 3p": 64, "Sn 5s": 28, "Ca 3d": 3, "Sn 5p": 2, "the rest": 3}, "shares_within_0.3_eV_of_the_conduction_band_bottom_percent": {"S 3p": 36, "Sn 5s": 29, "Sn 5p": 14, "Ca 3d": 9, "the rest": 13}, "shares_of_the_highest_filled_state_percent": {"S 3p": 66, "Sn 5s": 27, "Ca 3d": 2, "Sn 5p": 1, "the rest": 3}, "shares_of_the_lowest_empty_state_percent": {"S 3p": 33, "Sn 5s": 30, "Sn 5p": 12, "Ca 3d": 12, "the rest": 12}}, "ground_state": {"method": "r²SCAN+rVV10", "program": "our DFT code", "energy_above_hull_meV_per_atom": 79, "magnetic_order": "none"}, "notes_on_the_results": {"notes": ["Part of Sn 5p lies far down, among the s bands, which pull its lower mark down to −12.8 eV, and can pull its centre too, which comes out at −5.57 eV, so neither is given as a value."]}, "run_times": {"this_property": ["Our DFT code, r²SCAN+rVV10 single point with density of states, 2 runs (28 atoms, 36 k-points, 252-point k-mesh for the density of states): 69 to 70 s each on 16 vCPUs (AMD EPYC).", "Of these, the runs added for the analysis of the shells (methods run: r²SCAN+rVV10) used 18 vCPU-minutes.", "Of these, the runs added for the analysis of the band edges (methods run: r²SCAN+rVV10) used 19 vCPU-minutes.", "A calculation may also rest on runs that weren't added for it."]}}